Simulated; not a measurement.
{"formula": "Sr2Pd4In3Sb", "space_group": "P-4m2", "property": "Mössbauer parameters", "of": {"nucleus": "121Sb"}, "method": {"name": "r²SCAN", "program": "dft", "known_error": "In our tests its isomer shifts missed 16 measured ones by 0.5 mm/s on average, and its quadrupole couplings missed 83 measured ones of various elements, three of them Sb's, by 10% in the median."}, "notes": ["The parameters are for atoms at rest. Velocities are for the γ ray of 37.13 keV. The coupling is eQVzz, for the ground level's tabulated quadrupole moment Q of −543 mb (Stone, IAEA, INDC(NDS)-0833, 2021).", "The isomer shift is against InSb, from the density at the nucleus by a straight line that is fitted to the measured shifts of 16 sites. In our tests that line put InSb itself at +0.47 mm/s, and not at zero. How well it ranks similar crystals hasn't been tested.", "Spin–orbit coupling is left out, which can move the gradients at and beside In and Sb. In our tests it moved some heavy elements' by next to nothing, and Bi's in Bi₂Se₃ by over half."], "values": {"sites": {"Sb": {"isomer_shift_mm_per_s": 0.67, "quadrupole_coupling_mm_per_s": 5.9, "Vzz_1e21_V_per_m2": -13.4, "asymmetry": 0, "Vzz_axis": "along c"}}}, "structure": {"cell": {"a": 4.746, "c": 10.444}, "sites": [["Sr", "2g", 0, 0.5, 0.2409], ["Pd", "1a", 0, 0, 0], ["Pd", "1b", 0.5, 0.5, 0], ["Pd", "2g", 0, 0.5, 0.6257], ["In", "1c", 0.5, 0.5, 0.5], ["In", "2g", 0, 0.5, 0.8813], ["Sb", "1d", 0, 0, 0.5]], "relaxed_in": "r²SCAN", "starting_structure": "a calculated one from the Alexandria database"}, "ground_state": {"method": "r²SCAN", "program": "dft", "energy_above_hull_meV_per_atom": 83, "magnetic_order": "none"}, "notes_on_the_results": {"notes": ["By Löwdin's projections, Sb's valence shell holds 1.52 s and 3.42 p electrons, of which the p orbital along the axis of Vzz holds 1.25 electrons, and the two across it 1.08 each on average. These counts move charge from anions to cations, so they compare only between sites with like neighbours, and to about 0.03 electron. In our tests an imbalance of under 0.2 electron followed the gradient poorly. In a few test crystals an s electron was worth about −19 mm/s of shift, and a p electron +1."]}, "run_times": {"this_property": ["r²SCAN single point with electric field gradients (10 atoms, 1,690 k-points): 27 s on 16 vCPUs (AMD EPYC).", "r²SCAN single point with electric field gradients (10 atoms, 768 k-points): 48 s on 4 vCPUs (AMD EPYC).", "r²SCAN single point (10 atoms, 384 k-points): 34 s on 4 vCPUs (AMD EPYC).", "Together these used 13 vCPU-minutes."]}}